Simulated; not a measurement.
{"formula": "Y3RuO7", "space_group": "C222_1", "property": "band gap and magnetic moments under pressure", "method": {"name": "r²SCAN, from cells of slightly less and more volume with the shape and atoms relaxed, at 0 K", "program": "dft", "known_error": "In our tests of r²SCAN on nine mostly stiff crystals without moments, the gap's dE/d ln V was on average 1.0 eV from the measured one and its dE/dP 7 meV per GPa, though a soft crystal's error per GPa can be many times that, and those tests say nothing of a magnet's slopes."}, "notes": ["The remaining notes are on the crystal's structure and ground state.", "r²SCAN can choose the wrong magnetic order, or give one to a crystal that really has none."], "caution": "The crystal's structure or ground state is in some doubt; see the notes after the results.", "values": {"gap_slope_with_pressure_meV_per_GPa": null, "gap_slope_with_log_volume_eV": null, "least_direct_gap_slope_with_log_volume_eV": null, "log_moment_slope_with_log_volume": null, "hydrostatic_bulk_modulus_GPa": null}, "structure": {"cell": {"a": 7.414, "b": 10.412, "c": 7.361}, "sites": [["Y", "4a", 0.0211, 0, 0], ["Y", "8c", 0.2329, 0.2682, 0.7542], ["Ru", "4a", 0.5002, 0, 0], ["O", "4b", 0, 0.1301, 0.25], ["O", "4b", 0, 0.5664, 0.25], ["O", "4b", 0, 0.8622, 0.25], ["O", "8c", 0.1871, 0.3752, 0.0341], ["O", "8c", 0.2, 0.3773, 0.4739]], "relaxed_in": "r²SCAN", "starting_structure": "a calculated one from the Alexandria database"}, "ground_state": {"method": "r²SCAN", "program": "dft", "energy_above_hull_meV_per_atom": 0, "band_gap_eV": 1.09, "magnetic_order": "antiferromagnetic"}, "notes_on_the_results": {"notes": ["Under pressure the structure rearranges, with atoms moving by up to 0.16 Å, so the numbers that follow may be far off, and don't count as results. With 2% less and more volume (steps of 0.02 in ln V), and the shape and atoms relaxed, in the same magnetic order, the pressure changes by +2.99 and −2.73 GPa, which is a bulk modulus of 143 GPa. Each 1% of volume changes a by 0.60%, b by 0.27% and c by 0.13%. The r²SCAN gap changes by +2 meV when squeezed and by −6 meV when stretched, so dE/d ln V is −0.21 eV and dE/dP is 1.5 meV per GPa. The least direct gap changes by +8 meV when squeezed and by −13 meV when stretched, so its dE/d ln V is −0.54 eV and its dE/dP is 3.8 meV per GPa. The integral of the spin density's size, which is 0.27 μB per atom, changes by −0.08% when squeezed and by +0.01% when stretched, so d ln m/d ln V is 0.02.", "The remaining notes are on the crystal's structure and ground state.", "Without a U, the gap in r²SCAN of a compound with moments on an open d shell can be several times too narrow.", "The ground state leaves out spin–orbit coupling, which is strong on Ru, and can change or remove the moments, and with them the order and any gap."]}, "run_times": {"this_property": ["r²SCAN relaxation in a fixed cell, 6 runs (22 atoms, 128 k-points, spin-polarised): from 31 s (1 step) to 93 s (5 steps) on 16 vCPUs (AMD EPYC), summing to 6.7 min.", "r²SCAN single point with band energies, 3 runs (22 atoms, 128 k-points, spin-polarised): from 24 s (bands at 44 k-points) to 38 s (bands at 43 k-points) on 16 vCPUs (AMD EPYC), summing to 96 s.", "Together these used 2.2 vCPU-hours."]}}